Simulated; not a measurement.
{"formula": "KFeTi2O6", "space_group": "C2/c", "property": "electric field gradients and quadrupole couplings", "method": {"name": "r²SCAN+U (U = 2.5 eV on Fe and 1.4 eV on Ti)", "program": "dft", "known_error": "In our tests on 74 crystals, none a known magnet or with a U, 83 quadrupole couplings lay typically 10% from the measured ones, but small ones can be far off, and in four salts with nearly degenerate d orbitals Fe's Mössbauer splittings were mostly 1.6 to 3 times too large."}, "notes": ["The gradients are for atoms at rest. Vzz is the tensor's principal value of largest size. A coupling is the size of eQVzz/h, for the isotope's tabulated quadrupole moment Q (Stone, IAEA, INDC(NDS)-0833, 2021). A site's number counts its element's sites in the structure's order.", "The gradients are those of the magnetic state, whose order, uneven filling of the orbitals or slight distortion can give a site a gradient or an asymmetry that the structure's symmetry forbids. Where it makes a site's atoms differ, the largest is given. An NQR line leaves out the hyperfine field of that order, which would split it.", "The remaining notes are on the crystal's structure and ground state.", "In our tests on oxides, the gap in r²SCAN with a U missed measured ones by 0.5 eV on average, and was about as often too wide as too narrow.", "r²SCAN+U can choose the wrong magnetic order, or give one to a crystal that really has none."], "caution": "Some of these results are doubtful; see the notes after them.", "structure": {"cell": {"a": 9.259, "b": 11.535, "c": 6.235, "beta": 112.7}, "sites": [["K", "4e", 0, 0.105, 0.25], ["Fe", "4e", 0, 0.7999, 0.25], ["Ti", "8f", 0.142, 0.422, 0.1599], ["O", "8f", 0.0801, 0.2825, 0.0278], ["O", "8f", 0.1174, 0.4605, 0.4444], ["O", "8f", 0.1471, 0.096, 0.7196]], "relaxed_in": "r²SCAN+U (U = 2.5 eV on Fe and 1.4 eV on Ti)", "starting_structure": "a calculated one from the Alexandria database"}, "values": {"sites": {"K": {"Vzz_1e21_V_per_m2": 2.45, "asymmetry": 0.24, "isotope": "39K", "quadrupole_coupling_size_MHz": 3.57, "highest_NQR_line_MHz": 1.8}, "Fe": {"Vzz_1e21_V_per_m2": -2.5, "asymmetry": 0.92}, "Ti": {"Vzz_1e21_V_per_m2": -1.63, "asymmetry": 0.94, "Vzz_axis": "at 31° to its shortest bond (to O)", "isotope": "49Ti", "quadrupole_coupling_size_MHz": 9.75, "highest_NQR_line_MHz": 1.89}, "O1": {"Vzz_1e21_V_per_m2": 3.61, "asymmetry": 0.68, "isotope": "17O", "quadrupole_coupling_size_MHz": 2.23, "highest_NQR_line_MHz": 0.623}, "O2": {"Vzz_1e21_V_per_m2": 2.55, "asymmetry": 0.83, "isotope": "17O", "quadrupole_coupling_size_MHz": 1.58, "highest_NQR_line_MHz": 0.429}, "O3": {"Vzz_1e21_V_per_m2": 3.05, "asymmetry": 0.21, "isotope": "17O", "quadrupole_coupling_size_MHz": 1.89, "highest_NQR_line_MHz": 0.562}}}, "ground_state": {"method": "r²SCAN+U", "program": "dft", "energy_above_hull_meV_per_atom": 75, "magnetic_order": "antiferromagnetic"}, "notes_on_the_results": {"notes": ["Where the asymmetry is near 1, Vzz's sign and axis say little."]}, "run_times": {"this_property": ["r²SCAN+U single point with electric field gradients (40 atoms, 72 k-points, spin-polarised): 31 s on 16 vCPUs (AMD EPYC)."]}}